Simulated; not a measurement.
{"formula": "Sb", "space_group": "Pm-3m", "property": "surface energy and work function", "of": {"face": "(1 1 0)", "termination": "Sb, with Sb at 2.17 Å beneath it as cut"}, "method": {"name": "r²SCAN+rVV10 on a slab", "program": "dft", "known_error": "In our r²SCAN tests, work functions were 0.2 eV too low on average and up to 0.7 (37 faces of 16 crystals), and five elements' mean surface energies within 21% of measurement; compounds' are untested."}, "notes": ["The surface stress is rough: in our test on one face of a metal, it went from 0.8 to 1.9 N/m with the mesh and the thickness.", "The cut breaks 15.0 Sb–Sb (3.07 Å) bonds per nm², for the two new faces together.", "The slab is bare and stoichiometric. A learned potential (PET-OMat) chose its cut and starting positions, from which r²SCAN+rVV10 relaxed it. A reconstruction may have been missed, and no other thickness was tried.", "The values leave out spin–orbit coupling.", "The remaining notes are on the crystal's structure and ground state.", "A measured crystal that otherwise matches it is reported with a distortion to a lower symmetry, which the calculated one lacks.", "A real form can lie above another if it is made at high pressure or temperature. DFT can also misrank two forms, as r²SCAN puts rutile above anatase, and hcp Co above bcc."], "caution": "The crystal's structure or ground state is in some doubt; see the notes after the results.", "structure": {"cell": {"a": 3.072}, "sites": [["Sb", "1a", 0, 0, 0]], "relaxed_in": "r²SCAN+rVV10", "starting_structure": "a calculated one from the Materials Project", "slab": {"atoms": 7, "thickness_A": 15.2, "surface_cell": {"a": 3.07, "b": 4.34, "gamma": 90.0}}}, "values": {"surface_energy_J_per_m2": 0.47, "work_function_eV": 4.47, "tensile_surface_stress_averaged_over_directions_N_per_m": 0.6, "outer_atoms_move_out_from_slab_middle_A": {"Sb": -0.03}}, "measured": ["The measured work function is 4.6 eV, from the energies of photoelectrons, on a crystalline evaporated film, for the crystal whose published structure has space group R-3m (Apker et al., Physical Review, 1949).", "A measured value depends on the face, and on how clean and flat the surface was.", "Measured on Sb (R-3m): work function 4.7 eV.", "Measured on Sb (rhombohedral, R-3m): work function 4.6 eV."], "ground_state": {"method": "r²SCAN+rVV10", "program": "dft", "energy_above_hull_meV_per_atom": 46, "magnetic_order": "none"}, "notes_on_the_results": {"notes": ["Another cut of this face gives 0.58 J/m².", "The remaining notes are on the crystal's structure and ground state.", "Another structure of this formula, a measured one (COD 9009655) in space group R-3m, whose strongest bonds, judged by their lengths, form layers, lies 45 meV per atom below the crystal."]}, "run_times": {"this_property": ["The learned potential PET-OMat, first guess at the structure, which DFT may not use (1 atom): 7 s on 4 vCPUs (AMD EPYC).", "The learned potential PET-OMat, screening and relaxations of candidate slabs, 3 runs (at most 112 atoms): from 18 s (1 face) to 31 s (7 faces) on 16 vCPUs, summing to 79 s.", "r²SCAN+rVV10 relaxation in a fixed cell (5 atoms, 144 k-points, cell with vacuum, 4 steps): 7 s on 4 vCPUs (AMD EPYC).", "r²SCAN+rVV10 relaxation in a fixed cell, 4 runs (cell with vacuum): from 8 s (7 atoms, 108 k-points, 4 steps) to 43 s (22 atoms, 36 k-points, 5 steps) on 16 vCPUs, summing to 96 s.", "r²SCAN+rVV10 single point, 7 runs: from 8 s (5 atoms, 324 k-points, cell with vacuum) to 25 s (7 atoms, 234 k-points, cell with vacuum) on 4 vCPUs, summing to 2.0 min.", "r²SCAN+rVV10 single point, 3 runs (cell with vacuum): from 12 s (11 atoms, 144 k-points) to 40 s (22 atoms, 72 k-points) on 16 vCPUs, summing to 80 s.", "Together these used 77 vCPU-minutes.", "These runs were for 5 cuts of its faces together."]}}